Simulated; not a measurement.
{"formula": "La4InSbS9", "space_group": "P4_12_12", "property": "the band gap in LAK, TASK, mTASK or HLE17, semilocal stand-ins for a hybrid", "method": {"name": "a meta-GGA made for gaps, starting from the crystal as relaxed in r²SCAN", "program": "VASP 6.6.1", "settings": {"functional": "TASK"}, "in_general": "Each meta-GGA is self-consistent on the ground state's structure and magnetic order, without spin–orbit coupling. Against measured gaps, our mean signed errors for s–p semiconductors and for insulators over 4.5 eV were: TASK +0.1 and −0.5 eV, mTASK +0.4 and +0.5, LAK −0.2 and −2.4, HLE17 −0.3 and −1.7, and r²SCAN −0.6 and −2.5. All were low for oxides with empty d shells, and TASK averaged −0.7 in oxides and fluorides. VASP gives the levels, and our own scripts find the band edges. Any check in GPAW calls Libxc through a wrapper of our own for LAK and HLE17, and makes some of its PAW files afresh."}, "values": {"band_gap_in_TASK_in_eV": null, "excess_of_the_least_direct_gap_over_the_band_gap_in_TASK_in_eV": null}, "structure": {"cell": {"a": 10.36, "c": 28.413}, "sites": [["La", "8b", 0.0007, 0.2333, 0.1991], ["La", "8b", 0.0101, 0.351, 0.0517], ["La", "8b", 0.0566, 0.7279, 0.9072], ["La", "8b", 0.06, 0.2748, 0.9105], ["In", "8b", 0.0122, 0.7966, 0.0468], ["Sb", "8b", 0.0085, 0.1346, 0.6935], ["S", "4a", 0.1813, 0.1813, 0], ["S", "4a", 0.8095, 0.8095, 0], ["S", "8b", 0.0033, 0.6049, 0.0981], ["S", "8b", 0.0001, 0.4967, 0.717], ["S", "8b", 0.0049, 0.983, 0.103], ["S", "8b", 0.0108, 0.1727, 0.7877], ["S", "8b", 0.0194, 0.8134, 0.8001], ["S", "8b", 0.1744, 0.7017, 0.626], ["S", "8b", 0.1869, 0.2991, 0.1273], ["S", "8b", 0.1941, 0.7982, 0.5049]], "relaxed_in": "r²SCAN", "starting_structure": "a measured one from the Crystallography Open Database"}, "notes_on_the_results": {"notes": ["Band gap in TASK, by VASP, on the structure that r²SCAN gave: not settled, since VASP was stopped at our time limit for one cycle."]}, "run_times": {"this_calculation": ["VASP, TASK ground state and band-edge search, unfinished (120 atoms, 9 k-points): 18 h on 60 vCPUs (AMD EPYC)."]}}